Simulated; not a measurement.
{"formula": "Co(CO3)(O2)", "space_group": "P1", "property": "refractive index and optical absorption", "method": {"name": "r²SCAN+U+rVV10 by independent particles, moved to HSE06's gap, without excitons, local fields, phonons or spin–orbit coupling", "program": "dft", "known_error": "We have no test on magnets, and in our tests on 54 other crystals with direct gaps over 1.2 eV, it missed the refractive index measured below the gap by 3% on average."}, "notes": ["Those differ slightly, which adds to the error of any difference between the runs, and can by itself fail a check.", "In a magnet one shift for all transitions is crude, and those within an ion's own shell, which colour many such crystals, are missing. Local fields would lower the index and the absorption most for light polarised perpendicular to its layers. In our tests on four layered semiconductors, that index less the one within the layers was 0.2 to 0.6 too high, so a large birefringence may be half the real one, and a small one many times too small or of the wrong sign.", "Local fields, which are strong in an O–O pair, would lower the index most along its bond, and can halve the birefringence.", "The onsets share the error of HSE06's gap. In our tests on 44 magnetic insulators of 3d metals, HSE06 missed the measured gap, mostly an edge of absorption, by 0.7 eV on average, and was usually too wide.", "Coordinates of k are in the reciprocal axes of the conventional cell.", "The remaining notes are on the crystal's structure and ground state.", "In our tests on oxides, the gap in r²SCAN with a U missed measured ones by 0.5 eV on average, and was about as often too wide as too narrow.", "r²SCAN+U+rVV10 can choose the wrong magnetic order, or give one to a crystal that really has none."], "caution": "The crystal's structure or ground state is in some doubt; see the notes after the results.", "structure": {"cell": {"a": 3.18, "b": 4.552, "c": 5.794, "alpha": 80.11, "beta": 82.1, "gamma": 86.92}, "sites": [["Co", "1a", 0, 0, 0], ["C", "1a", 0.5865, 0.4383, 0.0792], ["O", "1a", 0.0401, 0.7292, 0.5486], ["O", "1a", 0.1645, 0.9323, 0.6289], ["O", "1a", 0.5012, 0.7214, 0.0769], ["O", "1a", 0.4964, 0.3103, 0.9079], ["O", "1a", 0.792, 0.2889, 0.2329]], "relaxed_in": "r²SCAN+U+rVV10 (U = 2.3 eV on Co)", "starting_structure": "a calculated one from the Alexandria database"}, "values": {"refractive_index_at_long_wavelengths": 1.71, "electronic_permittivity": 2.95, "refractive_index_at_589_nm": 1.77, "refractive_index_at_589_nm_by_polarisation": {"at 42° from a": 1.61, "at 49° from a": 1.75, "at 35° from b": 1.96}, "birefringence_at_long_wavelengths": 0.302, "birefringence_at_589_nm": 0.348, "abbe_number": 13, "onset_of_direct_absorption_at_1_per_μm_eV": 3.16, "onset_above_band_gap_eV": 0.07, "onset_of_direct_absorption_at_10_per_μm_eV": 3.21, "direct_absorption_at_589_nm_per_μm": 0, "efficiency_of_an_ideal_solar_cell_0.5_μm_thick_by_direct_absorption_percent": 3.0}, "ground_state": {"method": "r²SCAN+U+rVV10", "program": "dft", "energy_above_hull_meV_per_atom": 124, "magnetic_order": "ferrimagnetic", "kind_of_order_is_decided_in_this_method": false}, "notes_on_the_results": {"notes": ["Every transition is moved up by 1.36 eV, which makes the least direct gap 3.16 eV, as in HSE06. The band gap in HSE06 is 3.09 eV, and without phonons nothing is absorbed between the two.", "The transition across r²SCAN+U+rVV10's least direct gap, at a point near k = (0.16, 0.53, 0.28), is weak: its Kane energy 2|p|²/m is 0.13 eV, as a mean over polarisations. No transition at that point up to 3.0 eV higher has a mean Kane energy of 1 eV. But absorption is strong just above that gap, so the transition across the least direct gap doesn't describe the edge.", "The polarisations' onsets lie close together: their spread, from where one reaches 1 per μm to where all do, is 0.02 eV.", "Up to 10 eV, the mean ε₂, smoothed by 0.1 eV, has peaks of 1.7 at 3.4 eV, 0.86 at 5.1 eV, 1.5 at 6.4 eV and 3.6 at 8.9 eV.", "The mean indices, the absorption, its onsets and the efficiency are from n and k averaged over the three principal polarisations, whose permittivities are the eigenvalues of the complex tensor. The electronic permittivity is the mean of those eigenvalues in the static limit, and so needn't be the mean index squared.", "Sunlight (AM1.5G) offers 1.4 mA/cm² above the band gap of 3.09 eV, of which a film 500 nm thick on a mirror, with no reflection at its front, absorbs 1.2 by direct transitions. With only the radiative loss of a perfect absorber with that gap, a film's efficiency would be 3.0%.", "The remaining notes are on the crystal's structure and ground state.", "The crystal holds O₂ or O₃ units that are hardly reduced. They gain from oxygen's fitted energy without having reacted, so it looks more stable than it is.", "The magnetic order is undecided, since the lowest states are too close to rank with confidence."]}, "run_times": {"this_property": ["HSE06 single point with band energies (7 atoms, 96 k-points, bands at 8 k-points, spin-polarised): 26 s on 16 vCPUs (Intel Xeon).", "PBEsol+U single point (7 atoms, 40 k-points, spin-polarised): 10 s on 4 vCPUs (Intel Xeon).", "PBEsol+U single point (7 atoms, 40 k-points, spin-polarised): 4 s on 16 vCPUs (Intel Xeon).", "PBEsol+U search for the lowest filling of the orbitals (7 atoms, 40 k-points, spin-polarised, light settings): 13 s on 4 vCPUs (Intel Xeon).", "HSE06 single point with band energies (7 atoms, 96 k-points, bands at 8 k-points, spin-polarised): 4.0 min on 16 vCPUs (Intel Xeon).", "r²SCAN+U+rVV10 single point with independent-particle optics, 2 runs (7 atoms, 468 k-points, spin-polarised): 2.3 min (1 k-point for the optics, 16 empty bands) and 5.9 min (25 empty bands, k·p interpolation between the k-points) on 16 vCPUs (Intel Xeon).", "Together these used 3.4 vCPU-hours."]}}